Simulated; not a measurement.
{"material": "amorphous Si₇₂Al₂₈ oxynitride with 51% N", "nominal_atomic_percent": {"Al": 11.28, "N": 30.45, "O": 29.26, "Si": 29.01}, "how_its_cells_were_made": "The learned potential PET-MAD-S 1.6 cooled 6 melts of about 101 atoms (starting temperature 3700 to 4100 K) at 82 to 89 K/ps, with its pressure corrected to DFT's, to 45% of their starting temperature, and then to 300 K in a few ps. VASP, in r²SCAN+rVV10 without spin, then relaxed each glass's atoms and volume at 0 K. Springs kept the hot anions from pairing. So fast a quench leaves more disorder than a real glass has, and the composition may really crystallise or unmix.", "cell": "Number 6 of 6. One cell's values scatter about the glass's.", "atoms_in_the_cell": {"Al": 12, "N": 30, "O": 29, "Si": 28}, "structure": {"method": "A learned potential's quench, last relaxed in r²SCAN+rVV10 by our DFT code.", "cubic_cell_side_angstrom": 10.519, "positions_angstrom": {"Al": [[9.2, 5.51, 0.98], [0.68, 9.74, 3.09], [1.92, 1.51, 2.27], [1.42, 2.16, 9.42], [4.27, 2.41, 8.47], [3.02, 10.14, 7.95], [3.09, 0.81, 4.89], [8.08, 2.52, 4.8], [8.5, 0.69, 2.27], [1.62, 7.04, 5.89], [8.98, 6.43, 6.7], [5.7, 8.6, 3.38]], "N": [[0.39, 6.49, 9.18], [6.65, 3.48, 5.53], [7.55, 1.14, 3.77], [1.16, 2.65, 0.83], [0.02, 0.69, 2.23], [5.75, 0.71, 10.22], [4.51, 7.16, 3.3], [1.75, 6.56, 4.15], [8.87, 4.2, 4.41], [5.73, 1.66, 7.58], [6.49, 8.38, 10.1], [0.2, 5.43, 1.91], [3.82, 3.16, 6.8], [1.33, 3.96, 5.33], [10.5, 1.05, 9.7], [8.72, 7.13, 0.45], [6.78, 7.59, 2.31], [1.37, 3.53, 8.18], [9.92, 4.94, 6.93], [2.45, 10.31, 3.12], [3.46, 7.33, 5.86], [4.82, 5.72, 1.02], [4.81, 3.24, 10.11], [7.54, 6.35, 5.61], [10.1, 10.41, 7.19], [5.23, 10.28, 2.87], [3.47, 10.1, 6.18], [5.81, 8.78, 5.18], [1.73, 1.46, 6.13], [8.69, 2.11, 1.1]], "O": [[9.42, 4.3, 10.23], [2.31, 7.08, 1.56], [2.87, 1.25, 8.84], [6.12, 7.7, 7.47], [0.17, 8.15, 2.71], [1.87, 8.75, 8.16], [3.22, 7.0, 9.62], [4.44, 9.45, 8.68], [7.13, 4.37, 0.68], [2.66, 2.28, 3.75], [1.88, 6.09, 7.43], [4.08, 9.23, 0.75], [3.78, 4.82, 4.54], [7.96, 0.2, 8.7], [2.38, 4.31, 2.53], [6.45, 5.14, 3.33], [9.8, 8.98, 9.36], [6.12, 5.67, 9.18], [10.43, 7.67, 6.22], [9.68, 2.22, 5.73], [8.12, 9.74, 1.43], [7.54, 2.69, 9.19], [8.23, 8.79, 6.16], [10.48, 10.09, 4.86], [4.93, 1.6, 4.79], [3.51, 1.19, 1.24], [2.32, 4.91, 0.13], [8.36, 6.98, 8.37], [5.63, 2.27, 2.15]], "Si": [[9.77, 9.17, 6.11], [2.51, 3.91, 4.07], [6.76, 1.29, 8.85], [0.63, 5.07, 8.1], [7.28, 4.9, 4.73], [7.57, 8.28, 1.01], [0.19, 0.94, 6.02], [5.67, 6.29, 2.45], [3.23, 6.22, 0.55], [5.9, 1.21, 3.42], [1.92, 7.25, 8.71], [1.05, 6.79, 2.62], [10.26, 1.6, 0.78], [4.3, 8.73, 5.89], [5.2, 9.55, 10.06], [3.79, 10.19, 2.04], [9.53, 7.42, 9.54], [6.67, 7.18, 8.89], [5.35, 2.59, 6.17], [10.13, 4.0, 5.51], [8.2, 3.27, 0.01], [3.48, 6.45, 4.38], [6.87, 7.85, 6.02], [2.13, 3.06, 6.67], [1.35, 4.32, 1.29], [4.98, 1.92, 0.68], [5.67, 4.71, 10.45], [9.56, 10.49, 8.81]]}}, "density": {"method": "The volume that VASP's r²SCAN+rVV10 gave after the learned potential's quench.", "known_error": "It was 4% from the measured density (root mean square) in 45 oxide glasses and dense films.", "g_per_cm3": 2.84}, "thermal_conductivity": {"method": "Calculated by the harmonic theory of Allen and Feldman, in r²SCAN+rVV10 without spin, by our plane-wave PAW DFT code. That relaxed the cell's atoms again at its volume, to 0.003 eV/Å, and found its force constants by perturbation theory, at 500 eV and Γ. They were interpolated to 4×4×4 wavevectors, with the long-ranged forces of the Born charges. A mode's diffusivity sums its couplings to the others by the heat flux, and we gave that sum's delta function a Gaussian's standard deviation of 1.7 meV, which is four spacings of the lower half of the modes. The modes have Bose–Einstein statistics, and the structure is frozen at every temperature. Anharmonicity, the long free paths of sound waves, any electrons' heat and a film's interfaces are left out.", "known_error": "It usually reads low, and it failed its check on films. For about 55 bulk oxide glasses at room temperature, it gave a median 0.8 of the measured value, and 0.65 to 1.1 for eight in ten. About a quarter of those were measured as diffusivities, which we multiplied by our own heat capacities. For 19 oxide and nitride films the median was 0.8 too, but that range was 0.5 to 1.6, and it predicted the changes between one laboratory's films no better than assuming none. In–Zn and In–Ga–Zn oxides read 0.45 to 0.75, and no oxide of Hf or Zr could be checked. Other temperatures are nearly unchecked, and the cold values can be much lower still, as Si₃N₄'s was at 100 K.", "cautions": ["Some of these results are doubtful; see the notes after them."], "at_300_k_w_per_m_k": 1.24, "along_x_y_and_z_at_300_k_w_per_m_k": [1.23, 1.37, 1.13], "by_temperature_w_per_m_k": {"100 K": 0.495, "150 K": 0.77, "200 K": 0.977, "250 K": 1.13, "300 K": 1.24, "400 K": 1.4, "500 K": 1.49, "600 K": 1.55}, "notes_on_the_results": {"cautions": ["In this cell, halving or doubling the Gaussian changes the value at 100 K by 12%."]}}, "dielectric_response": {"method": "Perturbation theory in r²SCAN+rVV10 by our DFT code, on a shifted 2×2×2 mesh, with the ions' part from the harmonic modes at Γ. One soft mode can dominate that part in a cell.", "known_error": "These weren't themselves checked against measurements. In 356 oxide cells both constants were a median 2% above those of a method in VASP, whose static constant erred by about 25% against measured oxides. That one was 1.6 to 1.8 times too high for five of nine films with much La or Zr, and only 0.4 to 0.6 of the four highest measured constants, those of Nb₂O₅, SrTa₂O₆, LaLuO₃ and a bismuth borate.", "electronic_dielectric_constant": 3.23, "static_dielectric_constant": 7.15, "mean_born_charges_e": {"Al": 2.71, "N": -2.23, "O": -1.92, "Si": 3.22}}, "run_times": ["r²SCAN+rVV10 relaxation, perturbation theory with a field and Allen–Feldman sums in our DFT code (99 atoms): 267 s on 16 vCPUs (AMD EPYC)."]}